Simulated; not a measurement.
{"material": "amorphous Mg₂Y₂O₅ on 4H-SiC", "family": "amorphous insulators on GaN and silicon carbide", "design": {"channel": "4H-SiC", "host": "Y", "guest": "Mg", "share": 0.5, "nitrogen": 0}, "what": "one periodic stack of amorphous Mg₂Y₂O₅ and 4H-SiC(0001), with two interfaces", "formula": "Mg22Y22C120H24O67Si120", "method": "Quenched from the melt with the learned potential PET-MAD, and partly relaxed in r²SCAN with the channel's inner planes held. The barriers use this stack's line-up, HSE06 edges for the channel, and dielectric-dependent PBE0 edges for the vibrating glass. The channel is two mirrored halves, whose backs are capped with hydrogen and face each other across a gap.", "check_against_measurements": {"summary": "Barriers for holes were compared with 18 photoemission values from three groups, mostly of simple oxides on GaN. A change of insulator within one group's values was 0.63 eV off, against 1.03 eV for predicting no change, but among the metal oxides alone it was hardly better than predicting no change. Barriers for electrons failed the same check (1.6 eV off, no better than no change), and oxynitrides, the interface's own dipole and the other properties are unchecked.", "properties": {"barrier for holes": {"bar": "missed, with an error in a change of 0.63 eV, where 0.5 was allowed and predicting no change gives 1.03", "least_change_taken_as_resolved": "0.65 eV"}}, "failed": {"barrier for electrons": "an error in a change of 1.63 eV, against a bar of 0.50 and 1.60 for predicting no change"}}, "known_limit": "Against 12 measured cases on GaN and SiC, ten of this method's conduction edges were within about 0.8 eV, as often high as low. MgO's was about 3 eV too low, and that of an oxide of Al and Ti 1.5 eV too high. So a change in the barrier for electrons between insulators was no better than predicting none.", "caveats": ["By our own rule, a cell is partly crystallised if its cations' strongest Bragg peak is over half a perfect crystal's. Glassy ones have 0.15 to 0.4 of it, and some lie between.", "The hybrid's gaps of these glasses can miss those of real films by about 2 eV either way. Silica's is 9.9 eV against a measured 8.9 (Afanas'ev and Stesmans, 2000), and MgO's barriers on GaN are 2.3 eV for holes and 0.1 for electrons, against a measured 1.2 and 2.8 (Supardan and colleagues, 2019)."], "quench_ps": 13.8, "partly_crystallised": false, "strongest_bragg_peak_of_the_cations": 0.338, "barriers_ev": {"electrons": -0.282, "holes": 2.823}, "r2scan_gap_at_one_k_point_ev": 1.941, "largest_force_left_ev_angstrom": 0.046, "structure_from_learned_potential": {"lattice_angstrom": [[9.228, 5.328, 0.0], [-9.228, 5.328, 0.0], [0.0, 0.0, 45.795]], "sites_fractional": [["Si", 0.0031, 0.5042, 0.5969], ["Si", 0.1664, 0.8362, 0.5985], ["Si", 0.001, 0.0031, 0.5973], ["Si", 0.1718, 0.3359, 0.5989], ["Si", 0.3364, 0.6719, 0.6003], ["Si", 0.3311, 0.1643, 0.5998], ["Si", 0.4998, 0.5018, 0.5993], ["Si", 0.668, 0.8368, 0.5984], ["Si", 0.503, 0.0073, 0.6003], ["Si", 0.672, 0.3405, 0.5989], ["Si", 0.8341, 0.6716, 0.5994], ["Si", 0.8352, 0.1709, 0.5993], ["C", 0.1709, 0.6714, 0.5851], ["C", 0.3349, 0.0018, 0.5854], ["C", 0.1688, 0.1691, 0.5846], ["C", 0.3351, 0.5049, 0.5854], ["C", 0.5014, 0.8383, 0.586], ["C", 0.4994, 0.334, 0.5861], ["C", 0.6662, 0.6686, 0.5854], ["C", 0.8334, 0.0033, 0.5848], ["C", 0.669, 0.1705, 0.5855], ["C", 0.8365, 0.5061, 0.5844], ["C", 0.0007, 0.8361, 0.5845], ["C", 0.0029, 0.3351, 0.5851], ["Si", 0.1679, 0.6677, 0.5436], ["Si", 0.3338, 0.0005, 0.5439], ["Si", 0.1674, 0.1672, 0.5435], ["Si", 0.3336, 0.5011, 0.5438], ["Si", 0.4999, 0.8342, 0.544], ["Si", 0.4995, 0.3332, 0.5441], ["Si", 0.6664, 0.6667, 0.5438], ["Si", 0.833, 0.0006, 0.5435], ["Si", 0.6669, 0.167, 0.5439], ["Si", 0.8336, 0.5012, 0.5434], ["Si", 0.0, 0.8334, 0.5434], ["Si", 0.0003, 0.3331, 0.5436], ["C", 0.1667, 0.5, 0.5298], ["C", 0.3333, 0.8333, 0.5298], ["C", 0.1667, 1.0, 0.5298], ["C", 0.3333, 0.3333, 0.5298], ["C", 0.5, 0.6667, 0.5298], ["C", 0.5, 0.1667, 0.5298], ["C", 0.6667, 0.5, 0.5298], ["C", 0.8333, 0.8333, 0.5298], ["C", 0.6667, 1.0, 0.5298], ["C", 0.8333, 0.3333, 0.5298], ["C", 0.0, 0.6667, 0.5298], ["C", 0.0, 0.1667, 0.5298], ["Si", 0.1667, 0.5, 0.4884], ["Si", 0.3333, 0.8333, 0.4884], ["Si", 0.1667, 1.0, 0.4884], ["Si", 0.3333, 0.3333, 0.4884], ["Si", 0.5, 0.6667, 0.4884], ["Si", 0.5, 0.1667, 0.4884], ["Si", 0.6667, 0.5, 0.4884], ["Si", 0.8333, 0.8333, 0.4884], ["Si", 0.6667, 1.0, 0.4884], ["Si", 0.8333, 0.3333, 0.4884], ["Si", 0.0, 0.6667, 0.4884], ["Si", 0.0, 0.1667, 0.4884], ["C", 0.1667, 0.6667, 0.4747], ["C", 0.3333, 0.0, 0.4747], ["C", 0.1667, 0.1667, 0.4747], ["C", 0.3333, 0.5, 0.4747], ["C", 0.5, 0.8333, 0.4747], ["C", 0.5, 0.3333, 0.4747], ["C", 0.6667, 0.6667, 0.4747], ["C", 0.8333, 0.0, 0.4747], ["C", 0.6667, 0.1667, 0.4747], ["C", 0.8333, 0.5, 0.4747], ["C", 0.0, 0.8333, 0.4747], ["C", 0.0, 0.3333, 0.4747], ["Si", 0.1667, 0.6667, 0.4335], ["Si", 0.3333, 0.0, 0.4335], ["Si", 0.1667, 0.1667, 0.4335], ["Si", 0.3333, 0.5, 0.4335], ["Si", 0.5, 0.8333, 0.4335], ["Si", 0.5, 0.3333, 0.4335], ["Si", 0.6667, 0.6667, 0.4335], ["Si", 0.8333, 0.0, 0.4335], ["Si", 0.6667, 0.1667, 0.4335], ["Si", 0.8333, 0.5, 0.4335], ["Si", 0.0, 0.8333, 0.4335], ["Si", 0.0, 0.3333, 0.4335], ["C", 1.0, 0.5, 0.4198], ["C", 0.1667, 0.8333, 0.4198], ["C", 0.0, 0.0, 0.4198], ["C", 0.1667, 0.3333, 0.4198], ["C", 0.3333, 0.6667, 0.4198], ["C", 0.3333, 0.1667, 0.4198], ["C", 0.5, 0.5, 0.4198], ["C", 0.6667, 0.8333, 0.4198], ["C", 0.5, 1.0, 0.4198], ["C", 0.6667, 0.3333, 0.4198], ["C", 0.8333, 0.6667, 0.4198], ["C", 0.8333, 0.1667, 0.4198], ["Si", 1.0, 0.5, 0.3785], ["Si", 0.1667, 0.8333, 0.3785], ["Si", 0.0, 0.0, 0.3785], ["Si", 0.1667, 0.3333, 0.3785], ["Si", 0.3333, 0.6667, 0.3785], ["Si", 0.3333, 0.1667, 0.3785], ["Si", 0.5, 0.5, 0.3785], ["Si", 0.6667, 0.8333, 0.3785], ["Si", 0.5, 1.0, 0.3785], ["Si", 0.6667, 0.3333, 0.3785], ["Si", 0.8333, 0.6667, 0.3785], ["Si", 0.8333, 0.1667, 0.3785], ["C", 0.1667, 0.6667, 0.3647], ["C", 0.3333, 0.0, 0.3647], ["C", 0.1667, 0.1667, 0.3647], ["C", 0.3333, 0.5, 0.3647], ["C", 0.5, 0.8333, 0.3647], ["C", 0.5, 0.3333, 0.3647], ["C", 0.6667, 0.6667, 0.3647], ["C", 0.8333, 0.0, 0.3647], ["C", 0.6667, 0.1667, 0.3647], ["C", 0.8333, 0.5, 0.3647], ["C", 0.0, 0.8333, 0.3647], ["C", 0.0, 0.3333, 0.3647], ["H", 0.1667, 0.6667, 0.3413], ["H", 0.3333, 0.0, 0.3413], ["H", 0.1667, 0.1667, 0.3413], ["H", 0.3333, 0.5, 0.3413], ["H", 0.5, 0.8333, 0.3413], ["H", 0.5, 0.3333, 0.3413], ["H", 0.6667, 0.6667, 0.3413], ["H", 0.8333, 0.0, 0.3413], ["H", 0.6667, 0.1667, 0.3413], ["H", 0.8333, 0.5, 0.3413], ["H", 0.0, 0.8333, 0.3413], ["H", 0.0, 0.3333, 0.3413], ["Si", 0.9988, 0.4961, 0.9994], ["Si", 0.1652, 0.8338, 0.0005], ["Si", 0.9994, 0.0001, 0.9987], ["Si", 0.1646, 0.3301, 0.0006], ["Si", 0.3321, 0.6687, 0.0002], ["Si", 0.3364, 0.1727, 0.9985], ["Si", 0.4978, 0.5038, 0.0004], ["Si", 0.6673, 0.8339, 0.0013], ["Si", 0.496, 0.9995, 0.9999], ["Si", 0.6685, 0.3345, 0.9979], ["Si", 0.8351, 0.6636, 0.0], ["Si", 0.832, 0.1657, 0.9992], ["C", 0.1635, 0.6662, 0.0135], ["C", 0.3319, 0.0026, 0.0131], ["C", 0.1674, 0.1647, 0.0131], ["C", 0.3305, 0.5, 0.014], ["C", 0.4999, 0.8352, 0.0138], ["C", 0.5023, 0.3362, 0.0126], ["C", 0.6682, 0.6668, 0.0137], ["C", 0.8347, 0.0017, 0.0136], ["C", 0.6652, 0.1664, 0.0125], ["C", 0.8333, 0.4974, 0.0134], ["C", 0.9988, 0.8337, 0.0133], ["C", 0.9979, 0.331, 0.0137], ["Si", 0.1657, 0.6663, 0.0549], ["Si", 0.333, 0.0008, 0.0548], ["Si", 0.1669, 0.166, 0.0547], ["Si", 0.3327, 0.4999, 0.055], ["Si", 0.5, 0.8338, 0.055], ["Si", 0.5005, 0.3337, 0.0544], ["Si", 0.667, 0.6665, 0.055], ["Si", 0.834, 0.0008, 0.0549], ["Si", 0.6666, 0.1668, 0.0544], ["Si", 0.8331, 0.4993, 0.0547], ["Si", 0.9997, 0.8336, 0.0548], ["Si", 0.9994, 0.3329, 0.0549], ["C", 0.1667, 0.5, 0.0686], ["C", 0.3333, 0.8333, 0.0686], ["C", 0.1667, 1.0, 0.0686], ["C", 0.3333, 0.3333, 0.0686], ["C", 0.5, 0.6667, 0.0686], ["C", 0.5, 0.1667, 0.0686], ["C", 0.6667, 0.5, 0.0686], ["C", 0.8333, 0.8333, 0.0686], ["C", 0.6667, 1.0, 0.0686], ["C", 0.8333, 0.3333, 0.0686], ["C", 0.0, 0.6667, 0.0686], ["C", 0.0, 0.1667, 0.0686], ["Si", 0.1667, 0.5, 0.11], ["Si", 0.3333, 0.8333, 0.11], ["Si", 0.1667, 1.0, 0.11], ["Si", 0.3333, 0.3333, 0.11], ["Si", 0.5, 0.6667, 0.11], ["Si", 0.5, 0.1667, 0.11], ["Si", 0.6667, 0.5, 0.11], ["Si", 0.8333, 0.8333, 0.11], ["Si", 0.6667, 1.0, 0.11], ["Si", 0.8333, 0.3333, 0.11], ["Si", 0.0, 0.6667, 0.11], ["Si", 0.0, 0.1667, 0.11], ["C", 0.1667, 0.6667, 0.1237], ["C", 0.3333, 0.0, 0.1237], ["C", 0.1667, 0.1667, 0.1237], ["C", 0.3333, 0.5, 0.1237], ["C", 0.5, 0.8333, 0.1237], ["C", 0.5, 0.3333, 0.1237], ["C", 0.6667, 0.6667, 0.1237], ["C", 0.8333, 0.0, 0.1237], ["C", 0.6667, 0.1667, 0.1237], ["C", 0.8333, 0.5, 0.1237], ["C", 0.0, 0.8333, 0.1237], ["C", 0.0, 0.3333, 0.1237], ["Si", 0.1667, 0.6667, 0.165], ["Si", 0.3333, 0.0, 0.165], ["Si", 0.1667, 0.1667, 0.165], ["Si", 0.3333, 0.5, 0.165], ["Si", 0.5, 0.8333, 0.165], ["Si", 0.5, 0.3333, 0.165], ["Si", 0.6667, 0.6667, 0.165], ["Si", 0.8333, 0.0, 0.165], ["Si", 0.6667, 0.1667, 0.165], ["Si", 0.8333, 0.5, 0.165], ["Si", 0.0, 0.8333, 0.165], ["Si", 0.0, 0.3333, 0.165], ["C", 1.0, 0.5, 0.1786], ["C", 0.1667, 0.8333, 0.1786], ["C", 0.0, 0.0, 0.1786], ["C", 0.1667, 0.3333, 0.1786], ["C", 0.3333, 0.6667, 0.1786], ["C", 0.3333, 0.1667, 0.1786], ["C", 0.5, 0.5, 0.1786], ["C", 0.6667, 0.8333, 0.1786], ["C", 0.5, 1.0, 0.1786], ["C", 0.6667, 0.3333, 0.1786], ["C", 0.8333, 0.6667, 0.1786], ["C", 0.8333, 0.1667, 0.1786], ["Si", 1.0, 0.5, 0.2199], ["Si", 0.1667, 0.8333, 0.2199], ["Si", 0.0, 0.0, 0.2199], ["Si", 0.1667, 0.3333, 0.2199], ["Si", 0.3333, 0.6667, 0.2199], ["Si", 0.3333, 0.1667, 0.2199], ["Si", 0.5, 0.5, 0.2199], ["Si", 0.6667, 0.8333, 0.2199], ["Si", 0.5, 1.0, 0.2199], ["Si", 0.6667, 0.3333, 0.2199], ["Si", 0.8333, 0.6667, 0.2199], ["Si", 0.8333, 0.1667, 0.2199], ["C", 0.1667, 0.6667, 0.2337], ["C", 0.3333, 0.0, 0.2337], ["C", 0.1667, 0.1667, 0.2337], ["C", 0.3333, 0.5, 0.2337], ["C", 0.5, 0.8333, 0.2337], ["C", 0.5, 0.3333, 0.2337], ["C", 0.6667, 0.6667, 0.2337], ["C", 0.8333, 0.0, 0.2337], ["C", 0.6667, 0.1667, 0.2337], ["C", 0.8333, 0.5, 0.2337], ["C", 0.0, 0.8333, 0.2337], ["C", 0.0, 0.3333, 0.2337], ["H", 0.1667, 0.6667, 0.2571], ["H", 0.3333, 0.0, 0.2571], ["H", 0.1667, 0.1667, 0.2571], ["H", 0.3333, 0.5, 0.2571], ["H", 0.5, 0.8333, 0.2571], ["H", 0.5, 0.3333, 0.2571], ["H", 0.6667, 0.6667, 0.2571], ["H", 0.8333, 0.0, 0.2571], ["H", 0.6667, 0.1667, 0.2571], ["H", 0.8333, 0.5, 0.2571], ["H", 0.0, 0.8333, 0.2571], ["H", 0.0, 0.3333, 0.2571], ["O", 0.8672, 0.7679, 0.8499], ["O", 0.9835, 0.8049, 0.9037], ["O", 0.4598, 0.7247, 0.7908], ["Mg", 0.1732, 0.3189, 0.7733], ["Y", 0.3603, 0.2094, 0.7237], ["Y", 0.1208, 0.9968, 0.6681], ["O", 0.1159, 0.0853, 0.8621], ["O", 0.5079, 0.8421, 0.6951], ["Mg", 0.147, 0.8279, 0.7324], ["Mg", 0.8237, 0.6237, 0.8821], ["Y", 0.9519, 0.6167, 0.6628], ["O", 0.1448, 0.0098, 0.7449], ["O", 0.6738, 0.1562, 0.9069], ["O", 0.6745, 0.6077, 0.9077], ["O", 0.4879, 0.5017, 0.6354], ["O", 0.0515, 0.1366, 0.7958], ["O", 0.1681, 0.48, 0.7916], ["O", 0.3496, 0.6862, 0.637], ["O", 0.479, 0.6728, 0.8516], ["Mg", 0.7008, 0.8681, 0.7136], ["Mg", 0.2953, 0.5779, 0.824], ["O", 0.9249, 0.2621, 0.8484], ["O", 0.687, 0.3517, 0.6337], ["Mg", 0.1468, 0.3389, 0.7113], ["Mg", 0.9404, 0.9403, 0.8796], ["Mg", 0.8375, 0.0039, 0.6536], ["O", 0.5013, 0.0173, 0.6366], ["O", 0.1973, 0.6387, 0.9071], ["O", 0.0133, 0.5056, 0.6325], ["O", 0.8285, 0.1632, 0.9626], ["O", 0.3482, 0.8794, 0.7534], ["Y", 0.0321, 0.6576, 0.933], ["Mg", 0.5142, 0.6158, 0.89], ["Y", 0.6368, 0.9763, 0.9352], ["Mg", 0.6475, 0.4954, 0.7046], ["O", 0.9955, 0.0038, 0.6329], ["O", 0.3009, 0.9608, 0.8868], ["O", 0.5937, 0.5294, 0.8001], ["Y", 0.3348, 0.855, 0.6656], ["Y", 0.2527, 0.4973, 0.9357], ["Mg", 0.0669, 0.2068, 0.8352], ["Y", 0.8328, 0.1034, 0.7825], ["O", 0.6743, 0.8376, 0.9657], ["O", 0.1614, 0.835, 0.6346], ["O", 0.3055, 0.4588, 0.7397], ["O", 0.5217, 0.7895, 0.9073], ["O", 0.3729, 0.4222, 0.9068], ["Y", 0.5259, 0.6796, 0.6639], ["Y", 0.1204, 0.8574, 0.8513], ["O", 0.687, 0.1698, 0.7124], ["O", 0.9927, 0.4849, 0.9634], ["Mg", 0.417, 0.3787, 0.8217], ["O", 0.0018, 0.2382, 0.7436], ["O", 0.1657, 0.8391, 0.964], ["O", 0.89, 0.9658, 0.6923], ["O", 0.8473, 0.6612, 0.9641], ["Y", 0.7382, 0.0862, 0.8663], ["Y", 0.3175, 0.0031, 0.9362], ["O", 0.7517, 0.9751, 0.8231], ["Mg", 0.0185, 0.3474, 0.6511], ["O", 0.0432, 0.4121, 0.6907], ["O", 0.4572, 0.2954, 0.8557], ["O", 0.6753, 0.3387, 0.9617], ["Y", 0.5276, 0.5707, 0.7562], ["Y", 0.5463, 0.407, 0.9339], ["Mg", 0.2868, 0.2845, 0.8743], ["O", 0.63, 0.1595, 0.7841], ["O", 0.1983, 0.2062, 0.6932], ["O", 0.672, 0.842, 0.6348], ["Y", 0.2468, 0.6297, 0.7573], ["Y", 0.3748, 0.7957, 0.8763], ["Y", 0.815, 0.8052, 0.9362], ["O", 0.1796, 0.3361, 0.6349], ["O", 0.1815, 0.6753, 0.847], ["O", 0.7944, 0.4596, 0.692], ["Mg", 0.8297, 0.3203, 0.9339], ["O", 0.3144, 0.1514, 0.6359], ["O", 0.845, 0.1738, 0.6357], ["O", 0.9917, 0.9995, 0.9625], ["O", 0.4828, 0.9981, 0.9636], ["O", 0.5168, 0.9933, 0.8472], ["O", 0.7769, 0.9299, 0.7529], ["O", 0.4861, 0.3391, 0.6856], ["O", 0.1544, 0.3152, 0.9653], ["Mg", 0.1937, 0.0683, 0.7874], ["O", 0.3503, 0.1839, 0.9616], ["O", 0.251, 0.3878, 0.8424], ["O", 0.4904, 0.5108, 0.9648], ["O", 0.3569, 0.2688, 0.7824], ["Mg", 0.9788, 0.0381, 0.7317], ["O", 0.386, 0.0465, 0.6969], ["Y", 0.8882, 0.3785, 0.7235], ["Mg", 0.5749, 0.3202, 0.7806], ["Mg", 0.5059, 0.9929, 0.7226], ["Y", 0.46, 0.9476, 0.7983], ["O", 0.8816, 0.4921, 0.9], ["Mg", 0.4216, 0.1048, 0.8547], ["Y", 0.6613, 0.7445, 0.8225], ["O", 0.8363, 0.6799, 0.6349], ["O", 0.5806, 0.4041, 0.7429], ["O", 0.8385, 0.9966, 0.9067], ["O", 0.2757, 0.9857, 0.8176], ["O", 0.0511, 0.6107, 0.7417], ["O", 0.0326, 0.3312, 0.9134], ["Mg", 0.3404, 0.3218, 0.6564], ["Mg", 0.9947, 0.1667, 0.9397], ["O", 0.114, 0.804, 0.6897], ["Y", 0.04, 0.4564, 0.8753], ["Y", 0.5996, 0.2208, 0.6709], ["O", 0.3287, 0.6739, 0.9653], ["O", 0.6145, 0.6561, 0.7098]]}, "structure_after_r2scan": {"lattice_angstrom": [[9.228, 5.328, 0.0], [-9.228, 5.328, 0.0], [0.0, 0.0, 45.795]], "sites_fractional": [["Si", 0.0029, 0.5022, 0.597], ["Si", 0.166, 0.8341, 0.5982], ["Si", 0.0007, 0.0015, 0.5972], ["Si", 0.1715, 0.3339, 0.5987], ["Si", 0.3361, 0.6694, 0.5999], ["Si", 0.3305, 0.162, 0.5994], ["Si", 0.4993, 0.4993, 0.5989], ["Si", 0.6676, 0.8348, 0.5982], ["Si", 0.5023, 0.005, 0.5999], ["Si", 0.6715, 0.3385, 0.5989], ["Si", 0.8338, 0.6698, 0.5992], ["Si", 0.8343, 0.1688, 0.5992], ["C", 0.1703, 0.6693, 0.585], ["C", 0.3344, 0.9997, 0.5852], ["C", 0.1683, 0.1673, 0.5844], ["C", 0.3348, 0.5028, 0.5852], ["C", 0.5013, 0.8366, 0.5858], ["C", 0.4993, 0.3322, 0.5859], ["C", 0.6659, 0.6669, 0.5853], ["C", 0.8332, 0.0017, 0.5848], ["C", 0.6685, 0.169, 0.5855], ["C", 0.8363, 0.5043, 0.5845], ["C", 0.0005, 0.8347, 0.5845], ["C", 0.0024, 0.3335, 0.5851], ["Si", 0.1678, 0.6674, 0.5436], ["Si", 0.3336, 0.0, 0.5438], ["Si", 0.1672, 0.1669, 0.5434], ["Si", 0.3334, 0.5007, 0.5438], ["Si", 0.4999, 0.8339, 0.544], ["Si", 0.4995, 0.3328, 0.5441], ["Si", 0.6664, 0.6663, 0.5438], ["Si", 0.8329, 0.0003, 0.5435], ["Si", 0.6668, 0.1667, 0.5439], ["Si", 0.8337, 0.5009, 0.5435], ["Si", 0.0, 0.8332, 0.5434], ["Si", 0.0002, 0.3328, 0.5436], ["C", 0.1667, 0.5, 0.5298], ["C", 0.3333, 0.8333, 0.5298], ["C", 0.1667, 1.0, 0.5298], ["C", 0.3333, 0.3333, 0.5298], ["C", 0.5, 0.6667, 0.5298], ["C", 0.5, 0.1667, 0.5298], ["C", 0.6667, 0.5, 0.5298], ["C", 0.8333, 0.8333, 0.5298], ["C", 0.6667, 1.0, 0.5298], ["C", 0.8333, 0.3333, 0.5298], ["C", 0.0, 0.6667, 0.5298], ["C", 0.0, 0.1667, 0.5298], ["Si", 0.1667, 0.5, 0.4884], ["Si", 0.3333, 0.8333, 0.4884], ["Si", 0.1667, 1.0, 0.4884], ["Si", 0.3333, 0.3333, 0.4884], ["Si", 0.5, 0.6667, 0.4884], ["Si", 0.5, 0.1667, 0.4884], ["Si", 0.6667, 0.5, 0.4884], ["Si", 0.8333, 0.8333, 0.4884], ["Si", 0.6667, 1.0, 0.4884], ["Si", 0.8333, 0.3333, 0.4884], ["Si", 0.0, 0.6667, 0.4884], ["Si", 0.0, 0.1667, 0.4884], ["C", 0.1667, 0.6667, 0.4747], ["C", 0.3333, 0.0, 0.4747], ["C", 0.1667, 0.1667, 0.4747], ["C", 0.3333, 0.5, 0.4747], ["C", 0.5, 0.8333, 0.4747], ["C", 0.5, 0.3333, 0.4747], ["C", 0.6667, 0.6667, 0.4747], ["C", 0.8333, 0.0, 0.4747], ["C", 0.6667, 0.1667, 0.4747], ["C", 0.8333, 0.5, 0.4747], ["C", 0.0, 0.8333, 0.4747], ["C", 0.0, 0.3333, 0.4747], ["Si", 0.1667, 0.6667, 0.4335], ["Si", 0.3333, 0.0, 0.4335], ["Si", 0.1667, 0.1667, 0.4335], ["Si", 0.3333, 0.5, 0.4335], ["Si", 0.5, 0.8333, 0.4335], ["Si", 0.5, 0.3333, 0.4335], ["Si", 0.6667, 0.6667, 0.4335], ["Si", 0.8333, 0.0, 0.4335], ["Si", 0.6667, 0.1667, 0.4335], ["Si", 0.8333, 0.5, 0.4335], ["Si", 0.0, 0.8333, 0.4335], ["Si", 0.0, 0.3333, 0.4335], ["C", 1.0, 0.5, 0.4198], ["C", 0.1667, 0.8333, 0.4198], ["C", 0.0, 0.0, 0.4198], ["C", 0.1667, 0.3333, 0.4198], ["C", 0.3333, 0.6667, 0.4198], ["C", 0.3333, 0.1667, 0.4198], ["C", 0.5, 0.5, 0.4198], ["C", 0.6667, 0.8333, 0.4198], ["C", 0.5, 1.0, 0.4198], ["C", 0.6667, 0.3333, 0.4198], ["C", 0.8333, 0.6667, 0.4198], ["C", 0.8333, 0.1667, 0.4198], ["Si", 1.0, 0.5, 0.3785], ["Si", 0.1667, 0.8333, 0.3785], ["Si", 0.0, 0.0, 0.3785], ["Si", 0.1667, 0.3333, 0.3785], ["Si", 0.3333, 0.6667, 0.3785], ["Si", 0.3333, 0.1667, 0.3785], ["Si", 0.5, 0.5, 0.3785], ["Si", 0.6667, 0.8333, 0.3785], ["Si", 0.5, 1.0, 0.3785], ["Si", 0.6667, 0.3333, 0.3785], ["Si", 0.8333, 0.6667, 0.3785], ["Si", 0.8333, 0.1667, 0.3785], ["C", 0.1667, 0.6667, 0.3647], ["C", 0.3333, 0.0, 0.3647], ["C", 0.1667, 0.1667, 0.3647], ["C", 0.3333, 0.5, 0.3647], ["C", 0.5, 0.8333, 0.3647], ["C", 0.5, 0.3333, 0.3647], ["C", 0.6667, 0.6667, 0.3647], ["C", 0.8333, 0.0, 0.3647], ["C", 0.6667, 0.1667, 0.3647], ["C", 0.8333, 0.5, 0.3647], ["C", 0.0, 0.8333, 0.3647], ["C", 0.0, 0.3333, 0.3647], ["H", 0.1667, 0.6667, 0.3413], ["H", 0.3333, 0.0, 0.3413], ["H", 0.1667, 0.1667, 0.3413], ["H", 0.3333, 0.5, 0.3413], ["H", 0.5, 0.8333, 0.3413], ["H", 0.5, 0.3333, 0.3413], ["H", 0.6667, 0.6667, 0.3413], ["H", 0.8333, 0.0, 0.3413], ["H", 0.6667, 0.1667, 0.3413], ["H", 0.8333, 0.5, 0.3413], ["H", 0.0, 0.8333, 0.3413], ["H", 0.0, 0.3333, 0.3413], ["Si", 0.9976, 0.4939, 0.9996], ["Si", 0.164, 0.8316, 0.0003], ["Si", 0.9982, 0.998, 0.9987], ["Si", 0.1631, 0.3278, 0.0007], ["Si", 0.3305, 0.6666, 0.9999], ["Si", 0.335, 0.1704, 0.9984], ["Si", 0.4964, 0.5022, 0.0003], ["Si", 0.6663, 0.8317, 0.0012], ["Si", 0.4953, 0.9976, 1.0], ["Si", 0.6678, 0.3327, 0.9981], ["Si", 0.8344, 0.6616, 0.0001], ["Si", 0.8306, 0.1636, 0.9993], ["C", 0.1629, 0.6647, 0.0134], ["C", 0.331, 0.0007, 0.0129], ["C", 0.1665, 0.163, 0.0131], ["C", 0.3293, 0.4984, 0.0139], ["C", 0.4989, 0.833, 0.0136], ["C", 0.5011, 0.3347, 0.0124], ["C", 0.6673, 0.6649, 0.0136], ["C", 0.8335, 0.9998, 0.0136], ["C", 0.6642, 0.1648, 0.0125], ["C", 0.8325, 0.4958, 0.0135], ["C", 0.9982, 0.8321, 0.0132], ["C", 0.997, 0.3291, 0.0137], ["Si", 0.1655, 0.6659, 0.0548], ["Si", 0.3328, 0.0004, 0.0547], ["Si", 0.1667, 0.1655, 0.0546], ["Si", 0.3324, 0.4996, 0.0549], ["Si", 0.4997, 0.8334, 0.0549], ["Si", 0.5003, 0.3334, 0.0544], ["Si", 0.6669, 0.6661, 0.0549], ["Si", 0.8338, 0.0004, 0.0548], ["Si", 0.6664, 0.1665, 0.0544], ["Si", 0.833, 0.4989, 0.0548], ["Si", 0.9996, 0.8333, 0.0547], ["Si", 0.9991, 0.3325, 0.0549], ["C", 0.1667, 0.5, 0.0686], ["C", 0.3333, 0.8333, 0.0686], ["C", 0.1667, 1.0, 0.0686], ["C", 0.3333, 0.3333, 0.0686], ["C", 0.5, 0.6667, 0.0686], ["C", 0.5, 0.1667, 0.0686], ["C", 0.6667, 0.5, 0.0686], ["C", 0.8333, 0.8333, 0.0686], ["C", 0.6667, 1.0, 0.0686], ["C", 0.8333, 0.3333, 0.0686], ["C", 0.0, 0.6667, 0.0686], ["C", 0.0, 0.1667, 0.0686], ["Si", 0.1667, 0.5, 0.11], ["Si", 0.3333, 0.8333, 0.11], ["Si", 0.1667, 1.0, 0.11], ["Si", 0.3333, 0.3333, 0.11], ["Si", 0.5, 0.6667, 0.11], ["Si", 0.5, 0.1667, 0.11], ["Si", 0.6667, 0.5, 0.11], ["Si", 0.8333, 0.8333, 0.11], ["Si", 0.6667, 1.0, 0.11], ["Si", 0.8333, 0.3333, 0.11], ["Si", 0.0, 0.6667, 0.11], ["Si", 0.0, 0.1667, 0.11], ["C", 0.1667, 0.6667, 0.1237], ["C", 0.3333, 0.0, 0.1237], ["C", 0.1667, 0.1667, 0.1237], ["C", 0.3333, 0.5, 0.1237], ["C", 0.5, 0.8333, 0.1237], ["C", 0.5, 0.3333, 0.1237], ["C", 0.6667, 0.6667, 0.1237], ["C", 0.8333, 0.0, 0.1237], ["C", 0.6667, 0.1667, 0.1237], ["C", 0.8333, 0.5, 0.1237], ["C", 0.0, 0.8333, 0.1237], ["C", 0.0, 0.3333, 0.1237], ["Si", 0.1667, 0.6667, 0.165], ["Si", 0.3333, 0.0, 0.165], ["Si", 0.1667, 0.1667, 0.165], ["Si", 0.3333, 0.5, 0.165], ["Si", 0.5, 0.8333, 0.165], ["Si", 0.5, 0.3333, 0.165], ["Si", 0.6667, 0.6667, 0.165], ["Si", 0.8333, 0.0, 0.165], ["Si", 0.6667, 0.1667, 0.165], ["Si", 0.8333, 0.5, 0.165], ["Si", 0.0, 0.8333, 0.165], ["Si", 0.0, 0.3333, 0.165], ["C", 1.0, 0.5, 0.1786], ["C", 0.1667, 0.8333, 0.1786], ["C", 0.0, 0.0, 0.1786], ["C", 0.1667, 0.3333, 0.1786], ["C", 0.3333, 0.6667, 0.1786], ["C", 0.3333, 0.1667, 0.1786], ["C", 0.5, 0.5, 0.1786], ["C", 0.6667, 0.8333, 0.1786], ["C", 0.5, 1.0, 0.1786], ["C", 0.6667, 0.3333, 0.1786], ["C", 0.8333, 0.6667, 0.1786], ["C", 0.8333, 0.1667, 0.1786], ["Si", 1.0, 0.5, 0.2199], ["Si", 0.1667, 0.8333, 0.2199], ["Si", 0.0, 0.0, 0.2199], ["Si", 0.1667, 0.3333, 0.2199], ["Si", 0.3333, 0.6667, 0.2199], ["Si", 0.3333, 0.1667, 0.2199], ["Si", 0.5, 0.5, 0.2199], ["Si", 0.6667, 0.8333, 0.2199], ["Si", 0.5, 1.0, 0.2199], ["Si", 0.6667, 0.3333, 0.2199], ["Si", 0.8333, 0.6667, 0.2199], ["Si", 0.8333, 0.1667, 0.2199], ["C", 0.1667, 0.6667, 0.2337], ["C", 0.3333, 0.0, 0.2337], ["C", 0.1667, 0.1667, 0.2337], ["C", 0.3333, 0.5, 0.2337], ["C", 0.5, 0.8333, 0.2337], ["C", 0.5, 0.3333, 0.2337], ["C", 0.6667, 0.6667, 0.2337], ["C", 0.8333, 0.0, 0.2337], ["C", 0.6667, 0.1667, 0.2337], ["C", 0.8333, 0.5, 0.2337], ["C", 0.0, 0.8333, 0.2337], ["C", 0.0, 0.3333, 0.2337], ["H", 0.1667, 0.6667, 0.2571], ["H", 0.3333, 0.0, 0.2571], ["H", 0.1667, 0.1667, 0.2571], ["H", 0.3333, 0.5, 0.2571], ["H", 0.5, 0.8333, 0.2571], ["H", 0.5, 0.3333, 0.2571], ["H", 0.6667, 0.6667, 0.2571], ["H", 0.8333, 0.0, 0.2571], ["H", 0.6667, 0.1667, 0.2571], ["H", 0.8333, 0.5, 0.2571], ["H", 0.0, 0.8333, 0.2571], ["H", 0.0, 0.3333, 0.2571], ["O", 0.8629, 0.7596, 0.8501], ["O", 0.9814, 0.7979, 0.9039], ["O", 0.4553, 0.7133, 0.7906], ["Mg", 0.171, 0.3083, 0.7735], ["Y", 0.36, 0.1996, 0.7229], ["Y", 0.1211, 0.9906, 0.6671], ["O", 0.115, 0.0759, 0.8623], ["O", 0.507, 0.8344, 0.6949], ["Mg", 0.1452, 0.8189, 0.7322], ["Mg", 0.8201, 0.6168, 0.8827], ["Y", 0.9493, 0.6117, 0.6625], ["O", 0.1429, 0.0006, 0.7447], ["O", 0.6708, 0.149, 0.9066], ["O", 0.6717, 0.6012, 0.9081], ["O", 0.4877, 0.4973, 0.635], ["O", 0.0477, 0.1252, 0.796], ["O", 0.1627, 0.4684, 0.7914], ["O", 0.3499, 0.6817, 0.6367], ["O", 0.4759, 0.6629, 0.8516], ["Mg", 0.6993, 0.8601, 0.7134], ["Mg", 0.2895, 0.5663, 0.8241], ["O", 0.9215, 0.25, 0.8489], ["O", 0.6866, 0.3493, 0.6338], ["Mg", 0.1459, 0.329, 0.7115], ["Mg", 0.9392, 0.9326, 0.88], ["Mg", 0.8363, 0.0005, 0.6535], ["O", 0.5002, 0.0132, 0.6363], ["O", 0.1938, 0.6288, 0.9066], ["O", 0.0133, 0.5024, 0.6326], ["O", 0.8253, 0.1584, 0.9627], ["O", 0.3474, 0.8697, 0.7531], ["Y", 0.0311, 0.6512, 0.9333], ["Mg", 0.5123, 0.6092, 0.8903], ["Y", 0.6341, 0.9707, 0.9355], ["Mg", 0.6457, 0.486, 0.7045], ["O", 0.9948, 0.002, 0.6329], ["O", 0.2971, 0.951, 0.8869], ["O", 0.5896, 0.5198, 0.7999], ["Y", 0.3343, 0.849, 0.6649], ["Y", 0.2515, 0.4915, 0.936], ["Mg", 0.0644, 0.1965, 0.8354], ["Y", 0.8306, 0.0937, 0.7824], ["O", 0.6728, 0.8335, 0.9656], ["O", 0.161, 0.8315, 0.6344], ["O", 0.3034, 0.4511, 0.7397], ["O", 0.5202, 0.785, 0.9069], ["O", 0.3697, 0.4141, 0.9067], ["Y", 0.5263, 0.6741, 0.6632], ["Y", 0.1153, 0.8458, 0.8515], ["O", 0.6874, 0.1613, 0.7119], ["O", 0.9914, 0.4807, 0.9635], ["Mg", 0.4136, 0.3682, 0.8215], ["O", 0.001, 0.2268, 0.7436], ["O", 0.1639, 0.8358, 0.9637], ["O", 0.8874, 0.9579, 0.692], ["O", 0.8465, 0.657, 0.9641], ["Y", 0.7331, 0.0749, 0.8667], ["Y", 0.3164, 0.9993, 0.9363], ["O", 0.743, 0.9642, 0.8224], ["Mg", 0.0191, 0.3438, 0.6509], ["O", 0.044, 0.4038, 0.6908], ["O", 0.4544, 0.2846, 0.8552], ["O", 0.674, 0.3358, 0.9618], ["Y", 0.5261, 0.5632, 0.7558], ["Y", 0.5428, 0.4013, 0.9348], ["Mg", 0.2859, 0.2766, 0.8742], ["O", 0.6251, 0.15, 0.7836], ["O", 0.198, 0.1982, 0.693], ["O", 0.6713, 0.8385, 0.6346], ["Y", 0.2439, 0.6198, 0.7575], ["Y", 0.3707, 0.7867, 0.8762], ["Y", 0.8138, 0.8001, 0.9367], ["O", 0.1795, 0.3326, 0.6347], ["O", 0.1788, 0.6653, 0.8465], ["O", 0.7952, 0.4529, 0.6922], ["Mg", 0.8263, 0.3143, 0.9342], ["O", 0.3134, 0.1467, 0.6354], ["O", 0.8436, 0.1709, 0.6357], ["O", 0.9896, 0.9953, 0.9625], ["O", 0.4819, 0.9953, 0.9635], ["O", 0.5123, 0.9833, 0.847], ["O", 0.7743, 0.9189, 0.753], ["O", 0.4851, 0.3303, 0.6852], ["O", 0.1525, 0.3114, 0.9654], ["Mg", 0.1902, 0.0573, 0.7873], ["O", 0.349, 0.18, 0.9614], ["O", 0.249, 0.377, 0.8419], ["O", 0.4877, 0.5088, 0.9646], ["O", 0.3531, 0.2575, 0.7826], ["Mg", 0.9762, 0.0272, 0.7315], ["O", 0.3871, 0.0393, 0.6964], ["Y", 0.8871, 0.37, 0.7232], ["Mg", 0.5702, 0.3099, 0.7804], ["Mg", 0.5047, 0.9842, 0.7222], ["Y", 0.4581, 0.9371, 0.7983], ["O", 0.8794, 0.4856, 0.8999], ["Mg", 0.4157, 0.093, 0.8546], ["Y", 0.6562, 0.7342, 0.8222], ["O", 0.8362, 0.6769, 0.6348], ["O", 0.5763, 0.3945, 0.7427], ["O", 0.8345, 0.9881, 0.9065], ["O", 0.2697, 0.9718, 0.8173], ["O", 0.0493, 0.6026, 0.7419], ["O", 0.0292, 0.3237, 0.9136], ["Mg", 0.3403, 0.3164, 0.6559], ["Mg", 0.992, 0.162, 0.9404], ["O", 0.1138, 0.7978, 0.6895], ["Y", 0.0349, 0.4461, 0.8758], ["Y", 0.6004, 0.2132, 0.6702], ["O", 0.3249, 0.6702, 0.9649], ["O", 0.6137, 0.648, 0.7097]]}, "definitions": "The barrier for holes is the channel's valence edge less the insulator's, and that for electrons is the insulator's conduction edge less the channel's. By our own rule, the glass's valence edge passes over one filled level for every 20 anions, which in oxides usually puts it 0.2 to 0.7 eV under the highest, and with nitrogen can put it further. Its conduction edge passes over up to as many empty levels that are spread over fewer than ten atoms.", "run_times": ["r²SCAN and HSE06 on the channel's crystal (8 atoms): 8 s on 16 vCPUs (Intel Xeon).", "melt, quench and vibrations of the glass with PET-MAD, 6 runs (108 atoms): 1,428 to 1,977 s each on 4 vCPUs (AMD EPYC).", "r²SCAN relaxation of the glass in the DFT code, 6 runs (108 atoms): 84 to 479 s each on 16 vCPUs (AMD EPYC, Intel Xeon).", "levels of the glass in the DFT code, once with HSE06 and twice with dielectric-dependent PBE0, 6 runs (108 atoms): 195 to 563 s each on 16 vCPUs (AMD EPYC, Intel Xeon).", "melt and quench of the insulator on the channel with PET-MAD, 10 runs (279 atoms): 1,160 to 1,906 s each on 16 vCPUs (AMD EPYC).", "r²SCAN relaxation of the stack in the DFT code, 10 runs (375 atoms): 198 to 315 s each on 16 vCPUs (AMD EPYC, Intel Xeon)."]}